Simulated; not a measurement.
{"formula": "PdCr2Ta4Se12", "space_group": "C2/m", "property": "band gap", "method": {"name": "HSE06, without phonons or spin–orbit coupling", "program": "dft", "known_error": "In our tests HSE06 left no gap in two magnets that are measured to have one of about 1 eV or more."}, "notes": ["The calculation keeps the crystal's symmetry, so it could miss a gap that needs orbitals or charges to order, or atoms to pair.", "The remaining notes are on the crystal's structure and ground state.", "Without a U, r²SCAN+rVV10 can turn an insulating sulfide or selenide with moments into a metal, as r²SCAN did GaV₄S₈ in our tests, though most such metals had no gap in HSE06 either.", "r²SCAN+rVV10 can give a metal moments that are too large, or that the real one lacks, and can choose the wrong order."], "caution": "The crystal's structure or ground state is in some doubt; see the notes after the results.", "structure": {"cell": {"a": 13.456, "b": 3.484, "c": 18.76, "beta": 106.09}, "sites": [["Pd", "2a", 0, 0, 0], ["Cr", "4i", 0.0272, 0, 0.287], ["Ta", "4i", 0.3327, 0, 0.5779], ["Ta", "4i", 0.4875, 0, 0.8487], ["Se", "4i", 0.0246, 0, 0.4153], ["Se", "4i", 0.12, 0, 0.9224], ["Se", "4i", 0.1357, 0, 0.1174], ["Se", "4i", 0.314, 0, 0.4361], ["Se", "4i", 0.3402, 0, 0.7187], ["Se", "4i", 0.3967, 0, 0.2403]], "relaxed_in": "r²SCAN+rVV10", "starting_structure": "a calculated one from the Open Quantum Materials Database"}, "values": {"band_gap_eV": 0.0}, "ground_state": {"method": "r²SCAN+rVV10", "program": "dft", "energy_above_hull_meV_per_atom": 61, "band_gap_eV": 0.0, "band_gap_with_spin_orbit_eV": 0.0, "magnetic_order": "ferromagnetic", "kind_of_order_is_decided_in_this_method": false}, "notes_on_the_results": {"notes": ["Neither spin has a gap at the Fermi level in HSE06.", "The remaining notes are on the crystal's structure and ground state.", "The magnetic order is undecided, since the lowest states are too close to rank with confidence."]}, "run_times": {"this_property": ["HSE06 single point with band energies, 2 runs (19 atoms, 48 k-points, bands at 12 k-points, spin-polarised): 3.3 to 4.5 min each on 32 vCPUs (Intel Xeon).", "PBEsol+U single point, 4 runs (19 atoms, 12 k-points, spin-polarised): 27 s to 2.5 min each on 4 vCPUs (Intel Xeon), summing to 4.7 min.", "PBEsol+U search for the lowest filling of the orbitals (19 atoms, 12 k-points, spin-polarised, light settings): 12 min on 4 vCPUs (Intel Xeon).", "PBEsol+U single point (19 atoms, 12 k-points, spin-polarised): 5.2 min on 4 vCPUs (Intel Xeon).", "Together these used 5.6 vCPU-hours."]}}